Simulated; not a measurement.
{"material": "amorphous Ta₈₂Si₁₈ oxide", "family": "optical oxide films and glasses", "design": {"base": "Ta", "second": "Si", "second_percent": 18, "third": null, "third_percent": 0, "fourth": null, "fourth_percent": 0}, "nominal_atomic_percent": {"O": 70.67, "Si": 5.28, "Ta": 24.05}, "method": "The learned potential PET-MAD-S 1.6 cooled 6 melts of about 100 atoms (starting temperature 4100 to 4500 K) at 90 to 98 K/ps, with its pressure corrected to DFT's, to 45% of their starting temperature, and then to 300 K in a few ps. r²SCAN+rVV10 then relaxed each glass's atoms and volume at 0 K. Springs kept the hot anions from pairing. So fast a quench leaves more disorder than a real glass has, and the composition may really crystallise or unmix. VASP then calculated the cells in r²SCAN+rVV10 at one k-point, without spin. A learned potential proposes how the ions follow a strain or a field, and directions in which it slides are pinned. That can leave one cell's modulus a fifth too high. The moduli are Voigt's averages, an upper bound. Neighbours are counted within 1.32 times the cation's usual distance to its three nearest anions, and their means are over the cations. The mean bond length averages each kind of bond's median. The formation energy is from the elements' crystals and molecules, with no correction. The electrons' responses are plain r²SCAN's. The spectrum is of independent electrons on a finer mesh, with the empty bands raised by HSE06's shift. Tauc's line is fitted where α is 30,000 to 200,000 per cm, and no gap is given where it ends well below the cells' lowest transitions. The index is at 633 nm, from ε∞ in a finite field, with that spectrum's dispersion.", "check_against_measurements": {"summary": "Against measurements on dense films and bulk glasses of oxides and oxynitrides, this method's mean error, and its root-mean-square error in a change, were: density 1% low and 5% (45 cases); Young's modulus 18% low and 21% (29 cases); index 1% high and 3% (34 cases); dielectric constant κ 3% low and 37% (76 cases); Tauc gap 13% low and 23% (31 cases, and 1 with no value). Over amorphous materials of all sorts, they were 1% high and 2% for 50 bond lengths, and 1% high and 13% for 53 coordination numbers. No formation energy or thermal conductivity was compared.", "properties": {"density": {"bar": "met", "least_change_taken_as_resolved": "12%"}, "Young's modulus": {"bar": "missed, with an error in a change of 21% (23% among films), against a bar of 11% and 64% for predicting no change", "least_change_taken_as_resolved": "26%"}, "refractive index": {"bar": "missed, with an error in a change of 4.1% among films, against a bar of 3.5% and 19% for predicting no change", "least_change_taken_as_resolved": "7%"}, "dielectric constant κ": {"bar": "missed, with an error in a change of 37% (45% among films), against a bar of 15% and 90% for predicting no change", "least_change_taken_as_resolved": "57%"}, "Tauc gap": {"bar": "missed, with an error in a change of 23%, against a bar of 9% and 39% for predicting no change", "least_change_taken_as_resolved": "26%"}, "mean bond length": {"bar": "missed, with an error in a change of 2.7% among films, against a bar of 2% and 22% for predicting no change", "least_change_taken_as_resolved": "4%"}, "mean coordination number": {"bar": "missed, with an error in a change of 13% (15% among films), against a bar of 10% and 69% for predicting no change", "least_change_taken_as_resolved": "17%"}}}, "density_g_per_cm3": {"mean": 6.482, "standard_error": 0.111, "cells": 6}, "youngs_modulus_gpa": {"mean": 78.503, "standard_error": 6.675, "cells": 5}, "refractive_index": {"mean": 1.972, "standard_error": 0.026, "cells": 4}, "static_dielectric_constant": {"mean": 13.859, "standard_error": 1.147, "cells": 4}, "tauc_gap_ev": {"mean": 4.825, "standard_error": 0.008, "cells": 4}, "mean_coordination": {"mean": 5.189, "standard_error": 0.054, "cells": 6}, "mean_bond_length_angstrom": {"mean": 1.897, "standard_error": 0.003, "cells": 6}, "formation_energy_ev_per_atom": {"mean": -3.0, "standard_error": 0.005, "cells": 6}, "neighbours": {"O": {"Si": {"number": 0.294, "median_distance_angstrom": 1.624}, "Ta": {"number": 1.858, "median_distance_angstrom": 1.94}}, "Si": {"O": {"number": 4.0, "median_distance_angstrom": 1.624}}, "Ta": {"O": {"number": 5.444, "median_distance_angstrom": 1.94}}}, "spectrum": {"note": "Near and below the gap it includes the defect states that so fast a quench leaves.", "photon_energy_ev": [3.8, 4.3, 4.8, 5.3, 5.8, 6.3, 6.8, 7.3, 7.8], "epsilon_2": [0.0, 0.0, 0.028, 0.693, 2.53, 4.235, 4.792, 4.672, 4.13]}, "notes_on_the_results": {"remarks": ["Cell 6 gave no elastic constants. They came out unstable, which this method's noise can cause.", "HSE06's highest filled and lowest empty levels at Γ, which may be a defect's, lie 4.75, 4.78, 5.07, 4.83 eV apart in the cells. It puts the six levels on each side of the gap 1.06 eV further apart, on average, than r²SCAN does.", "Tauc's line is fitted to the cells' mean r²SCAN spectrum of independent electrons, raised by that much, where α is 30,000 to 200,000 cm⁻¹. α first reaches 10,000 cm⁻¹ at 5.00 eV and 100,000 cm⁻¹ at 5.40 eV.", "The cells' own indices are 1.905, 2.020, 2.007, 1.954, and those cells' mean density is 6.451 g/cm³."]}, "run_times": ["melt and quench on the learned potential PET-MAD-S 1.6, 6 runs (99 to 102 atoms): 7,066 to 9,658 s each on 4 vCPUs (AMD EPYC).", "r²SCAN+rVV10 relaxation in VASP, 6 runs (99 to 102 atoms): 290 to 2,780 s each on 16 vCPUs (AMD EPYC, Intel Xeon).", "r²SCAN response to a field in VASP, 4 runs (99 to 102 atoms): 1,346 to 3,065 s each on 16 vCPUs (AMD EPYC, Intel Xeon).", "r²SCAN response to a field in VASP (again, by damped steps, as the Born charges had missed their sum rule), 2 runs (99 atoms): 4,048 to 5,493 s each on 16 vCPUs (AMD EPYC).", "r²SCAN+rVV10 force constants in VASP, 4 runs (99 to 102 atoms): 420 to 906 s each on 16 vCPUs (AMD EPYC, Intel Xeon).", "r²SCAN+rVV10 elastic constants in VASP, 5 runs (99 to 102 atoms): 824 to 1,738 s each on 16 vCPUs (AMD EPYC, Intel Xeon).", "HSE06 levels in VASP, 4 runs (99 to 102 atoms): 194 to 298 s each on 16 vCPUs (AMD EPYC, Intel Xeon).", "r²SCAN optical spectrum in VASP, 4 runs (99 to 102 atoms): 552 to 1,237 s each on 16 vCPUs (AMD EPYC, Intel Xeon).", "r²SCAN+rVV10 elastic constants in VASP, with no result: 1,776 s on 16 vCPUs (AMD EPYC)."]}